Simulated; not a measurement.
{"formula": "La2Au3Zn6", "space_group": "P-62m", "property": "relaxed structure and formation energy", "method": {"name": "r²SCAN", "program": "our DFT code", "known_error": "On alloys and other crystals with few anions or none in our tests, it missed measured formation enthalpies by 0.05 eV per atom and volumes by 1.5% on average. Its competing phases and elements may have used any of our builds. Put on one zero, their energies agreed within 0.13 meV per atom in nine of ten, but about one magnetic run in fifty ended in another state."}, "notes": ["A learned potential took the relaxation's first steps, and DFT finished it. No distortion of lower symmetry was looked for, except any that an order of spins or orbitals brings, so the crystal may be unstable against one.", "The values with spin–orbit coupling rest on a further run, with no atom moved. All the others leave it out. In our tests on six compounds, our DFT code and VASP differed by 0.01 eV per atom on average in the coupling's effect on the formation energy.", "The hull is built from a list of measured and predicted phases of these elements, in the same method. Most of those were relaxed by a learned potential and then loosely by DFT, which in a few left the potential's cell as it was.", "In our tests the cohesive energies of 22 transition metals missed by 0.4 eV per atom on average, and a compound carries its elements' errors in proportion.", "The states at the Fermi level are averaged over about 0.1 eV.", "A label such as Zn1 counts that element's sites, in the structure's order.", "The formation energy is relative to double hcp La, fcc Au and hcp Zn.", "Our list of phases has no other structure of this formula, so none was compared."], "structure": {"cell": {"a": 7.693, "c": 4.305}, "sites": [["La", "2c", "1/3", "2/3", 0], ["Au", "3g", 0.3925, 0, 0.5], ["Zn", "3f", 0.1886, 0, 0], ["Zn", "3g", 0.7365, 0, 0.5]], "relaxed_in": "r²SCAN", "before_relaxation": {"source": "a calculated one from the Alexandria database", "space_group": "P-62m", "cell": {"a": 7.96, "c": 4.149}, "sites": [["La", "2c", "1/3", "2/3", 0], ["Au", "3g", 0.392, 0, 0.5], ["Zn", "3f", 0.185, 0, 0], ["Zn", "3g", 0.7262, 0, 0.5]]}}, "values": {"formation_energy_eV_per_atom": -0.486, "energy_above_hull_meV_per_atom": 51, "cohesive_energy_eV_per_atom": 2.94, "band_gap_eV": 0.0, "states_at_fermi_level_per_eV_per_atom": 0.45, "unenhanced_sommerfeld_coefficient_mJ_per_K2_per_mol_of_atoms": 1.06, "density_g_per_cm3": 9.49, "volume_Å3_per_atom": 20.06, "magnetic_order": "none", "formation_energy_with_spin_orbit_eV_per_atom": -0.504, "band_gap_with_spin_orbit_eV": 0.0, "states_at_fermi_level_with_spin_orbit_per_eV_per_atom": 0.43, "dimensions_of_bonding": 3, "is_polar": false, "nearest_neighbours_Å": {"Zn–Zn": 2.51, "Au–Zn": 2.65, "La–Au": 3.2}, "neighbours": {"La": "6 Au at 3.20 Å and 9 Zn (3 at 3.27 and 6 at 3.59 Å)", "Au": "5 Zn (1 at 2.65, 2 at 2.66 and 2 at 2.67 Å) and 4 La at 3.20 Å", "Zn1": "6 Zn (2 at 2.51 and 4 at 2.81 Å), 2 Au at 2.66 Å and 2 La at 3.27 Å", "Zn2": "3 Au (1 at 2.65 and 2 at 2.67 Å), 4 Zn at 2.81 Å and 4 La at 3.59 Å [2 more Zn at 3.51 Å]"}, "lowest_mixture_of_other_formulas": [{"formula": "La3Au5Zn6", "space_group": "Immm", "share_of_atoms": 0.721, "formation_energy_eV_per_atom": -0.622, "structure_is_by_analogy": true}, {"formula": "La2Zn17", "space_group": "R-3m", "share_of_atoms": 0.187, "formation_energy_eV_per_atom": -0.298, "structure_is_from": "the Materials Project"}, {"formula": "LaAu2Zn9", "space_group": "I4_1/amd", "share_of_atoms": 0.092, "formation_energy_eV_per_atom": -0.356, "structure_is_from": "Alexandria"}], "energy_above_that_mixture_meV_per_atom": 51}, "notes_on_the_results": {"notes": ["No lower state came from starting with parallel or opposed spins."]}, "run_times": {"relaxation_and_ground_state": ["The learned potential PET-MAD, first guess at the structure, which DFT may not use (11 atoms): 11 s on 4 vCPUs (AMD EPYC).", "Our DFT code, r²SCAN single point, 8 runs (11 atoms): from 12 s (200 k-points, light settings) to 28 s (588 k-points) on 4 vCPUs (AMD EPYC), summing to 2.8 min.", "Our DFT code, r²SCAN single point, 3 runs (22 atoms, spin-polarised, light settings): from 16 s (100 k-points) to 37 s (144 k-points) on 16 vCPUs (AMD EPYC), summing to 74 s.", "Our DFT code, r²SCAN relaxation (11 atoms, 225 k-points, 7 steps): 15 s on 16 vCPUs (AMD EPYC).", "Our DFT code, r²SCAN single point with band energies (11 atoms, 225 k-points, bands at 116 k-points): 16 s on 16 vCPUs (AMD EPYC).", "Our DFT code, r²SCAN single point with density of states (11 atoms, 112 k-points, 896-point k-mesh for the density of states): 28 s on 4 vCPUs (AMD EPYC).", "Our DFT code, r²SCAN+SOC single point with density of states (11 atoms, 112 k-points, 896-point k-mesh for the density of states): 28 s on 16 vCPUs (AMD EPYC).", "Together these used 49 vCPU-minutes."]}}